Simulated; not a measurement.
{"material": "amorphous SiO₂/largely crystalline HfO₂ with an oxide layer of 75% Eu and 25% La", "family": "dipole layers between amorphous silica and largely crystalline hafnia", "design": {"dopant": "Eu", "codopant": "La", "share": 25}, "added_cations_1e14_per_cm2": {"Eu": 5.44, "La": 1.81}, "method": "Learned potentials made this structure. NEP89 quenched the two films, and PET-MAD relaxed them, and then, with every mass set to 25 u, melted the middle of the stack at 5000 K, held it at 3200 K for 4.5 ps, cooled it to 1400 K in 9 ps and then to 100 K, and relaxed it. r²SCAN in VASP at 420 eV (PAW, Γ point, dipole correction) then relaxed it for up to 12 steps, towards 0.12 eV/Å. Atoms tagged 0 stayed where the potentials put them, and those tagged 2 moved as one body. A threshold shift is the vacuum step of a blank, which is the same stack with a layer of HfO₂, less this stack's. The learned potential is poor for open 4f shells, so it melted Y in place of Eu, and only the DFT relaxation tells the two apart. There Eu is trivalent, with its 4f electrons held in the core, so their levels are left out of the gap. Our DFT code has no PAW file of Eu, Gd or Yb with 4f in the core, so VASP calculated these cells. The undoped ones are our DFT code's.", "check_against_measurements": "This method missed its check: for six elements, differences between mean shifts were 0.32 V off, where 0.25 was allowed and predicting no change gives 0.44. That supports a large change's direction, and not its size. The other quantities are unchecked. No measured shift was compared for Eu.", "limits": "There is no silicon channel, gate metal or fixed charge, and the layer was put at the interface by hand. The potentials have no explicit long-range electrostatics. PET-MAD's energies favour large dipoles more than r²SCAN's do, so it probably exaggerates differences between layers. The slab's free faces can set its gap. The melt's height is fixed by an assumed volume for each oxide, which the added thickness mostly repeats.", "note": "This is one small glass. Its step scatters from glass to glass by 0.6 to 1.2 V, depending on the layer, so only the mean of many is a prediction. A state's shares are of its weight inside VASP's PAW spheres, and another division would give other shares.", "zero_of_the_shifts": "The blank only adds HfO₂ to HfO₂, which should shift nothing, yet its vacuum step lies 0.26 ± 0.05 V from that of the stack with no layer, for an unknown cause. So the zero of these shifts is unsure by about that much, and those from the blank were mostly more negative than the measured ones.", "threshold_shift_of_all_cells_V": {"mean": -0.453, "standard_error": 0.068, "cells": 128, "mean_from_the_stack_with_no_layer": -0.188}, "r2SCAN": {"vacuum_step_hafnia_less_silica_eV": -0.848, "slab_gap_eV": 3.998, "highest_filled_state_shares": {"O": 0.9, "Si": 0.0, "Hf": 0.09, "Eu": 0.01, "La": 0.0}, "lowest_empty_state_shares": {"O": 0.11, "Si": 0.01, "Hf": 0.24, "Eu": 0.05, "La": 0.59}, "threshold_shift_V": -0.677, "largest_force_left_eV_per_angstrom": 0.389, "dopants": {"Eu": {"effective_coordination_number": 5.05, "oxygen_bond_angstrom": 2.299, "share_of_its_oxygens_on_Si": 0.59, "share_of_its_oxygens_on_Hf": 0.37}, "La": {"effective_coordination_number": 5.45, "oxygen_bond_angstrom": 2.467, "share_of_its_oxygens_on_Si": 0.75, "share_of_its_oxygens_on_Hf": 0.33}}, "Si_O_Si_bridges": 40, "oxygens_on_one_Si": 16, "O_O_bonds": 0}, "structure_from_the_learned_potentials": {"cell_angstrom": [10.5, 10.5, 29.0], "elements": "O Si Si O O O Si O O O O Si O Si Si O Si Si O O O Si Si O O O O O O O O O Si O O O Si Si O O O Si O O O O Si O Si O Si O O O O Si O O Si Si O O Si Si O O Si O Si O O O Hf O O Hf O O Hf O O O Hf Hf Hf O O Hf O O Hf O O Hf O O O Hf O O O O O O Hf Hf O O O O O O O O O O O Hf Hf O O O O O O Hf Hf O O Hf O O Hf Hf Hf O O O O Hf O Hf Hf Hf O O O Eu O O La O O La O Eu Eu Eu O Eu O O O Eu", "tags": "11011110011110101111101110110111100101000000001100000110011111001001000012212211222112212211122211111112211121121222122111212212221122222111122111111111111111111111", "positions_angstrom": [[1.517, 2.704, 9.623], [1.679, 7.989, 9.208], [0.545, 3.571, 8.641], [0.284, 2.652, 11.98], [10.409, 4.66, 9.69], [8.151, 3.252, 11.94], [2.657, 0.832, 16.455], [4.433, 6.752, 5.054], [5.133, 9.379, 5.55], [9.485, 9.634, 10.444], [4.83, 5.478, 9.322], [9.982, 6.102, 10.332], [8.894, 0.784, 12.367], [8.955, 9.348, 6.691], [4.366, 1.199, 11.851], [5.259, 4.156, 5.11], [3.133, 6.083, 14.952], [9.38, 9.651, 12.07], [4.261, 7.558, 11.672], [5.104, 1.26, 10.358], [6.696, 5.673, 11.88], [8.358, 6.497, 7.944], [3.938, 8.934, 10.95], [5.397, 3.592, 11.993], [2.151, 4.494, 11.663], [4.256, 7.725, 7.491], [8.65, 6.533, 9.51], [9.718, 6.001, 11.901], [6.817, 6.023, 7.868], [2.781, 3.706, 18.618], [0.262, 9.223, 12.721], [8.055, 8.897, 12.632], [5.711, 0.131, 9.32], [9.848, 2.943, 7.667], [9.446, 10.3, 7.905], [1.821, 6.861, 14.348], [4.066, 5.213, 5.488], [1.747, 2.998, 11.254], [5.896, 3.523, 7.52], [5.955, 1.586, 5.595], [10.474, 4.151, 5.377], [6.244, 3.152, 5.974], [1.408, 8.662, 7.728], [2.59, 8.597, 5.487], [10.284, 9.016, 5.765], [8.441, 7.936, 7.264], [6.831, 4.129, 11.434], [9.337, 1.686, 9.971], [6.064, 0.06, 6.208], [7.864, 3.404, 5.788], [1.165, 8.214, 6.194], [2.559, 4.74, 5.04], [1.379, 4.453, 7.544], [7.309, 0.177, 9.434], [2.957, 2.048, 11.829], [1.242, 4.994, 5.992], [0.971, 6.608, 6.023], [2.57, 6.602, 9.13], [9.294, 2.148, 11.536], [8.91, 0.206, 9.385], [5.134, 9.226, 9.866], [6.934, 4.053, 9.798], [9.262, 3.897, 6.452], [3.867, 6.323, 8.281], [2.53, 9.005, 10.108], [5.434, 0.229, 7.708], [4.122, 8.143, 5.893], [0.437, 7.367, 9.984], [6.134, 4.733, 8.582], [9.126, 5.378, 7.094], [7.634, 10.082, 6.051], [3.843, 5.244, 7.087], [5.519, 9.96, 19.883], [5.538, 7.638, 22.143], [5.537, 10.362, 21.949], [0.265, 7.469, 18.03], [9.038, 7.638, 22.141], [7.29, 5.152, 23.904], [8.003, 4.982, 16.615], [6.384, 5.878, 17.869], [9.04, 10.361, 21.95], [0.287, 2.711, 23.954], [9.038, 3.859, 23.531], [9.222, 4.891, 19.784], [8.752, 9.839, 16.639], [3.787, 5.152, 23.904], [9.036, 2.387, 22.141], [4.018, 2.166, 18.626], [3.787, 7.96, 23.956], [7.287, 2.71, 23.96], [8.922, 10.434, 19.885], [3.75, 2.081, 16.445], [5.522, 0.76, 18.252], [9.039, 9.108, 23.533], [0.288, 7.96, 23.956], [0.289, 10.403, 23.907], [6.739, 3.412, 16.219], [7.14, 2.01, 17.794], [9.884, 4.376, 15.997], [3.11, 9.953, 15.77], [0.215, 6.369, 20.234], [9.29, 10.257, 14.824], [1.442, 8.605, 19.004], [0.287, 5.153, 23.904], [2.038, 3.858, 23.531], [7.376, 7.657, 18.625], [5.627, 3.333, 18.988], [7.137, 0.681, 16.121], [7.288, 10.401, 23.907], [3.807, 5.948, 20.146], [2.529, 0.693, 18.102], [9.04, 5.112, 21.947], [8.255, 3.702, 18.424], [2.039, 10.361, 21.95], [5.538, 5.112, 21.948], [5.538, 2.387, 22.144], [7.413, 8.389, 16.718], [5.538, 3.859, 23.531], [7.287, 6.523, 22.431], [3.789, 9.143, 20.278], [5.275, 1.389, 13.225], [9.012, 6.211, 18.122], [2.038, 2.387, 22.142], [0.343, 3.83, 19.629], [3.788, 2.711, 23.957], [3.788, 1.272, 22.432], [5.584, 5.216, 19.609], [7.288, 7.96, 23.958], [2.037, 5.112, 21.948], [2.038, 9.108, 23.532], [3.771, 1.219, 20.332], [7.323, 9.017, 20.177], [0.287, 6.522, 22.43], [5.539, 9.109, 23.533], [0.286, 1.272, 22.431], [2.038, 7.639, 22.14], [3.788, 10.402, 23.908], [1.263, 1.336, 15.841], [0.294, 0.644, 20.302], [2.161, 10.16, 19.88], [1.381, 5.799, 17.86], [7.287, 1.273, 22.433], [3.787, 6.523, 22.43], [1.902, 5.166, 19.737], [3.931, 6.932, 16.042], [8.833, 0.877, 18.034], [2.586, 4.555, 15.39], [0.935, 9.596, 14.694], [0.022, 8.492, 16.335], [7.309, 6.13, 20.269], [4.872, 3.332, 14.643], [5.951, 8.891, 14.396], [8.027, 5.989, 14.838], [10.424, 5.581, 13.939], [4.324, 5.568, 13.869], [1.252, 3.674, 16.878], [6.863, 7.208, 13.385], [4.111, 5.446, 11.655], [5.524, 8.438, 18.488], [7.127, 0.126, 13.956], [7.321, 1.136, 20.232], [3.882, 10.146, 12.013], [9.21, 8.825, 18.595], [5.003, 8.732, 16.339]]}, "structure_after_r2SCAN": {"cell_angstrom": [10.5, 10.5, 29.0], "elements": "O Si Si O O O Si O O O O Si O Si Si O Si Si O O O Si Si O O O O O O O O O Si O O O Si Si O O O Si O O O O Si O Si O Si O O O O Si O O Si Si O O Si Si O O Si O Si O O O Hf O O Hf O O Hf O O O Hf Hf Hf O O Hf O O Hf O O Hf O O O Hf O O O O O O Hf Hf O O O O O O O O O O O Hf Hf O O O O O O Hf Hf O O Hf O O Hf Hf Hf O O O O Hf O Hf Hf Hf O O O Eu O O La O O La O Eu Eu Eu O Eu O O O Eu", "tags": "11011110011110101111101110110111100101000000001100000110011111001001000012212211222112212211122211111112211121121222122111212212221122222111122111111111111111111111", "positions_angstrom": [[1.518, 2.689, 9.607], [1.661, 8.014, 9.221], [0.545, 3.571, 8.641], [0.26, 2.674, 11.954], [10.409, 4.642, 9.713], [8.07, 3.059, 11.938], [2.833, 0.314, 16.151], [4.433, 6.752, 5.054], [5.133, 9.379, 5.55], [9.76, 9.708, 10.316], [4.84, 5.475, 9.316], [9.968, 6.082, 10.364], [9.13, 0.666, 12.364], [8.955, 9.348, 6.691], [4.513, 1.338, 11.751], [5.259, 4.156, 5.11], [3.107, 5.658, 14.88], [9.695, 9.579, 11.938], [3.932, 7.617, 11.662], [5.197, 1.252, 10.238], [6.565, 5.397, 11.926], [8.358, 6.497, 7.944], [3.844, 9.022, 10.926], [5.287, 3.268, 11.773], [2.052, 4.457, 11.722], [4.256, 7.725, 7.491], [8.644, 6.512, 9.52], [9.672, 5.954, 11.946], [6.817, 6.023, 7.868], [3.179, 3.166, 18.453], [0.649, 9.155, 12.398], [8.357, 8.746, 12.274], [5.743, 0.037, 9.297], [9.848, 2.943, 7.667], [9.446, 10.3, 7.905], [1.866, 6.441, 14.128], [4.066, 5.213, 5.488], [1.763, 2.956, 11.224], [5.896, 3.523, 7.52], [5.955, 1.586, 5.595], [10.474, 4.151, 5.377], [6.244, 3.152, 5.974], [1.408, 8.662, 7.728], [2.59, 8.597, 5.487], [10.284, 9.016, 5.765], [8.441, 7.936, 7.264], [6.744, 3.893, 11.368], [9.252, 1.704, 9.937], [6.064, 0.06, 6.208], [7.864, 3.404, 5.788], [1.165, 8.214, 6.194], [2.559, 4.74, 5.04], [1.379, 4.453, 7.544], [7.346, -0.028, 9.463], [3.001, 2.061, 11.763], [1.242, 4.994, 5.992], [0.971, 6.608, 6.023], [2.581, 6.637, 9.134], [9.292, 2.053, 11.52], [8.933, 0.186, 9.369], [5.093, 9.167, 9.851], [6.961, 4.001, 9.756], [9.262, 3.897, 6.452], [3.867, 6.323, 8.281], [2.465, 9.122, 10.044], [5.434, 0.229, 7.708], [4.122, 8.143, 5.893], [0.442, 7.32, 9.996], [6.134, 4.733, 8.582], [9.126, 5.378, 7.094], [7.634, 10.082, 6.051], [3.843, 5.244, 7.087], [5.729, 9.282, 19.561], [5.764, 6.953, 21.807], [5.762, 9.676, 21.614], [0.475, 6.83, 17.772], [9.263, 6.953, 21.806], [7.515, 4.467, 23.569], [8.268, 4.269, 16.374], [6.596, 5.182, 17.577], [9.266, 9.676, 21.614], [0.513, 2.026, 23.619], [9.263, 3.174, 23.196], [9.469, 4.229, 19.475], [8.984, 9.139, 16.336], [4.012, 4.467, 23.569], [9.261, 1.702, 21.806], [4.274, 1.544, 18.351], [4.012, 7.275, 23.621], [7.513, 2.025, 23.624], [9.16, 9.741, 19.561], [3.895, 1.598, 16.208], [5.706, 0.093, 17.94], [9.265, 8.423, 23.197], [0.514, 7.275, 23.62], [0.514, 9.718, 23.571], [6.981, 2.716, 16.002], [7.401, 1.307, 17.591], [10.083, 3.626, 15.757], [3.352, 9.481, 15.441], [0.437, 5.703, 19.952], [9.474, 9.474, 14.514], [1.575, 8.03, 18.749], [0.512, 4.468, 23.569], [2.264, 3.173, 23.195], [7.591, 6.978, 18.322], [5.904, 2.644, 18.723], [7.354, -0.04, 15.938], [7.513, 9.716, 23.571], [4.069, 5.375, 19.892], [2.721, 0.141, 17.8], [9.265, 4.427, 21.611], [8.503, 3.0, 18.193], [2.264, 9.676, 21.614], [5.764, 4.427, 21.613], [5.764, 1.702, 21.808], [7.668, 7.653, 16.401], [5.764, 3.174, 23.196], [7.513, 5.838, 22.095], [3.979, 8.518, 19.895], [5.43, 1.276, 13.166], [9.254, 5.516, 17.841], [2.264, 1.702, 21.806], [0.631, 3.255, 19.112], [4.013, 2.026, 23.622], [4.013, 0.587, 22.097], [5.795, 4.534, 19.306], [7.514, 7.275, 23.623], [2.262, 4.427, 21.612], [2.264, 8.423, 23.196], [3.989, 0.575, 20.022], [7.536, 8.352, 19.865], [0.512, 5.837, 22.094], [5.764, 8.424, 23.197], [0.512, 0.587, 22.096], [2.263, 6.954, 21.804], [4.013, 9.717, 23.572], [1.419, 0.814, 15.601], [0.501, 0.032, 19.997], [2.363, 9.567, 19.554], [1.666, 5.252, 17.601], [7.512, 0.588, 22.097], [4.013, 5.838, 22.095], [2.204, 4.629, 19.42], [3.809, 6.59, 15.96], [9.102, 0.187, 17.74], [2.525, 4.126, 15.204], [1.28, 8.801, 14.402], [0.22, 7.818, 16.098], [7.524, 5.445, 19.949], [4.998, 3.053, 14.591], [6.27, 8.345, 14.062], [8.362, 5.25, 14.655], [10.727, 4.748, 13.719], [4.343, 5.193, 13.86], [1.378, 2.934, 16.785], [7.671, 6.833, 13.202], [4.083, 5.5, 11.677], [5.767, 7.774, 18.188], [7.243, -0.243, 13.72], [7.55, 0.457, 19.874], [3.944, 10.276, 11.922], [9.397, 8.131, 18.312], [5.266, 8.224, 16.038]]}, "run_times": ["melt and quench of 2 cells with the learned potential PET-MAD, 64 runs (164 atoms): 1,841 to 7,386 s each on 4 vCPUs (AMD EPYC, Intel Xeon).", "r²SCAN relaxation in VASP, 128 runs (164 atoms): 1,684 to 7,032 s each on 16 vCPUs (AMD EPYC, Intel Xeon).", "HSE06 single point in VASP, 4 runs (164 atoms): 1,469 to 5,395 s each on 16 vCPUs (AMD EPYC, Intel Xeon)."]}